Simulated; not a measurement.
{"formula": "Nb5Mn4Fe", "space_group": "P4/mmm", "property": "electric field gradients and quadrupole couplings", "method": {"name": "r²SCAN", "program": "dft", "known_error": "In our tests on 74 crystals, none a known magnet or with a U, 83 quadrupole couplings lay typically 10% from the measured ones, but small ones can be far off, and in four salts with nearly degenerate d orbitals Fe's Mössbauer splittings were mostly 1.6 to 3 times too large."}, "notes": ["The gradients are those of the magnetic state, whose order, uneven filling of the orbitals or slight distortion can give a site a gradient or an asymmetry that the structure's symmetry forbids. An NQR line leaves out the hyperfine field of that order, which would split it.", "The remaining notes are on the crystal's structure and ground state.", "r²SCAN puts the magnetic metals Cr, Fe and Co too low in energy beside many of their compounds, so one that has been made can seem unstable, most of all where that element is among its competing phases.", "r²SCAN can give a metal moments that are too large, or that the real one lacks, and can choose the wrong order."], "caution": "Some of these results are doubtful; see the notes after them.", "values": {"sites": null}, "structure": {"cell": {"a": 3.056, "c": 15.28}, "sites": [["Nb", "1a", 0, 0, 0], ["Nb", "2g", 0, 0, 0.1996], ["Nb", "2g", 0, 0, 0.3989], ["Mn", "2h", 0.5, 0.5, 0.0997], ["Mn", "2h", 0.5, 0.5, 0.2995], ["Fe", "1d", 0.5, 0.5, 0.5]], "relaxed_in": "r²SCAN", "starting_structure": "a calculated one from the Alexandria database"}, "ground_state": {"method": "r²SCAN", "program": "dft", "energy_above_hull_meV_per_atom": 68, "magnetic_order": "ferromagnetic", "kind_of_order_is_decided_in_this_method": false}, "notes_on_the_results": {"notes": ["The gradients are for atoms at rest. Vzz is the tensor's principal value of largest size, in 10²¹ V/m², and η its asymmetry. C_Q is the size of eQVzz/h, for ⁹³Nb, which has spin 9/2 and Q = −320 mb (Stone, IAEA, INDC(NDS)-0833, 2021). A site's number counts its element's sites in the structure's order. None is given as a value, since a gradient at Nb didn't settle.", "The gradient at Nb1 didn't settle, since its Vzz of about +0.01 changes by 0.05 on a coarser mesh of k-points.", "At Nb2, Vzz = −0.115 along c and η = 0, so ⁹³Nb has C_Q = 0.887 MHz and its highest NQR line at 0.148 MHz. A coarser mesh of k-points changes it by 30%.", "At Nb3, Vzz = +0.72 along c and η = 0, so ⁹³Nb has C_Q = 5.54 MHz and its highest NQR line at 0.923 MHz.", "By Löwdin's projections, Nb2's d orbitals hold 4.36 electrons, and dxy + dx²−y² − (dxz + dyz)/2 − dz² is 0.00, with z along the axis of Vzz; Nb3's d orbitals hold 4.40 electrons, and dxy + dx²−y² − (dxz + dyz)/2 − dz² is −0.01, with z along the axis of Vzz. These counts move charge from anions to cations, so they compare only between sites with like neighbours, and to about 0.03 electron. A positive imbalance makes Vzz more positive, but uneven p orbitals, which aren't counted, often outweigh it.", "Vzz at other sites: Mn1 −0.15, Mn2 −0.22, Fe −0.82.", "At another element's site that isn't called unsure, a coarser mesh of k-points may change the gradient by up to a quarter, or by 0.04 × 10²¹ V/m² where it is small.", "The remaining notes are on the crystal's structure and ground state.", "The magnetic order is undecided, since the lowest states are too close to rank with confidence."]}, "run_times": {"this_property": ["r²SCAN single point with electric field gradients, 2 runs (10 atoms, spin-polarised): 41 s (1,350 k-points) and 79 s (2,888 k-points) on 16 vCPUs (AMD EPYC).", "r²SCAN single point (10 atoms, 1,024 k-points, spin-polarised): 40 s on 16 vCPUs (AMD EPYC).", "Together these used 43 vCPU-minutes."]}}